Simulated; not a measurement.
{"material": "amorphous Ga₀.₆Ti₀.₄O₁.₇ on monolayer WSe₂", "family": "amorphous insulators on monolayer channels", "design": {"channel": "WSe2", "host": "Ga", "guest": "Ti", "share": 0.4, "nitrogen": 0}, "what": "one cell of amorphous Ga₀.₆Ti₀.₄O₁.₇", "formula": "Ga26Ti17O73", "method": "Quenched from the melt with the learned potential PET-MAD, which also gave the vibrations, and relaxed with its cell in r²SCAN (our DFT code). The gap with vibrations is from one snapshot, so its difference from the gap at rest is noisy. A gap is at Γ. It passes over one filled level for every 20 anions, and up to as many empty ones that are spread over fewer than ten atoms. The optical permittivity is from r²SCAN in VASP.", "check_against_measurements": {"summary": "This method failed its check, against 20 barriers for holes by photoemission on MoS₂ and WS₂ of one or more layers. A change of insulator was 1.31 eV off (root mean square), where 0.5 was allowed and predicting no change gives 1.28. The values were 1.0 eV off, and the worst, one each of TiO₂ and ZnO, 2.5 eV. Three changes of channel on silica were 0.95 eV off, against 0.57. Six conduction edges by internal photoemission were from 0.4 eV too low to 1.4 eV too high. These figures are from before hydrogen was tethered to the anions in the melt. The channel's gap, which the barrier for electrons subtracts, is unchecked, as are the density, the permittivity and the bonds.", "properties": {}}, "caveats": ["By our own rule, a cell is partly crystallised if its cations' strongest Bragg peak is over half a perfect crystal's. Glassy ones have 0.15 to 0.4 of it, and some lie between.", "The hybrid's gaps of these glasses can miss those of real films by about 2 eV either way. Silica's is 9.9 eV against a measured 8.9 (Afanas'ev and Stesmans, 2000)."], "quench_ps": 14.4, "partly_crystallised": false, "density_g_cm3": 3.951, "optical_permittivity_zz": 3.644, "gap_ev": {"r2scan": 3.448, "hse06": 4.692, "dielectric_dependent_pbe0": 5.699, "dielectric_dependent_pbe0_with_vibrations": 5.564}, "cations": {"Ga": {"anions_around": 4.346, "median_bond_angstrom": 1.871}, "Ti": {"anions_around": 5.235, "median_bond_angstrom": 1.913}}, "largest_force_left_ev_angstrom": 0.031, "structure_from_learned_potential": {"lattice_angstrom": [[11.711, 0.0, 0.0], [0.0, 11.711, 0.0], [0.0, 0.0, 11.711]], "sites_fractional": [["Ga", 0.6542, 0.5956, 0.2619], ["O", 0.6503, 0.5683, 0.0984], ["O", 0.2678, 0.385, 0.2052], ["O", 0.2313, 0.9913, 0.3949], ["O", 0.6804, 0.6005, 0.4256], ["O", 0.8808, 0.9209, 0.8005], ["Ga", 0.9158, 0.3104, 0.3583], ["Ga", 0.0184, 0.5208, 0.4158], ["O", 0.9057, 0.8567, 0.3188], ["Ti", 0.5873, 0.0591, 0.8775], ["O", 0.9213, 0.0116, 0.4693], ["O", 0.9051, 0.1837, 0.9729], ["Ti", 0.9997, 0.1173, 0.0924], ["Ti", 0.5858, 0.1284, 0.2154], ["O", 0.4665, 0.4113, 0.8595], ["O", 0.4909, 0.6539, 0.7307], ["O", 0.4329, 0.0927, 0.1732], ["Ti", 0.3725, 0.5028, 0.2083], ["O", 0.1438, 0.8724, 0.8009], ["O", 0.7077, 0.8767, 0.4558], ["Ga", 0.0954, 0.6997, 0.5951], ["Ga", 0.4013, 0.5284, 0.7708], ["O", 0.2167, 0.786, 0.9744], ["O", 0.1724, 0.7746, 0.485], ["Ga", 0.57, 0.3791, 0.3364], ["Ga", 0.385, 0.7099, 0.6198], ["O", 0.6155, 0.9746, 0.2454], ["O", 0.0914, 0.5043, 0.1029], ["O", 0.3033, 0.6077, 0.1142], ["O", 0.479, 0.1689, 0.9003], ["O", 0.0089, 0.1796, 0.3566], ["O", 0.6495, 0.0913, 0.5623], ["O", 0.6989, 0.4179, 0.2564], ["O", 0.2676, 0.3254, 0.4942], ["Ga", 0.9623, 0.1376, 0.5566], ["Ti", 0.3451, 0.2395, 0.1932], ["O", 0.6672, 0.1542, 0.3524], ["O", 0.077, 0.3839, 0.3493], ["O", 0.8217, 0.6034, 0.2297], ["Ga", 0.2138, 0.9612, 0.246], ["Ga", 0.1916, 0.6977, 0.3534], ["O", 0.3624, 0.5231, 0.616], ["Ti", 0.6226, 0.0083, 0.4322], ["O", 0.1129, 0.1878, 0.553], ["O", 0.6369, 0.3618, 0.4799], ["O", 0.0713, 0.0016, 0.2016], ["Ti", 0.3913, 0.0562, 0.0222], ["Ga", 0.7569, 0.2241, 0.9897], ["O", 0.7364, 0.1165, 0.8651], ["O", 0.8787, 0.4547, 0.4381], ["Ga", 0.7407, 0.4838, 0.5101], ["Ga", 0.8664, 0.8637, 0.4713], ["Ga", 0.7016, 0.2189, 0.4977], ["Ti", 0.6564, 0.6332, 0.7295], ["O", 0.0395, 0.6441, 0.3243], ["Ga", 0.3038, 0.7706, 0.1041], ["O", 0.7156, 0.511, 0.6599], ["O", 0.2757, 0.5616, 0.3618], ["Ti", 0.5912, 0.8425, 0.1556], ["Ga", 0.3816, 0.989, 0.7308], ["Ga", 0.9537, 0.0252, 0.3079], ["O", 0.9816, 0.749, 0.0962], ["Ga", 0.3353, 0.9617, 0.5002], ["O", 0.4872, 0.2657, 0.2729], ["O", 0.3329, 0.0844, 0.6118], ["O", 0.0433, 0.0265, 0.9515], ["O", 0.5018, 0.5182, 0.303], ["O", 0.622, 0.5793, 0.8917], ["O", 0.7797, 0.7028, 0.8179], ["O", 0.9424, 0.1288, 0.7125], ["O", 0.2389, 0.6898, 0.6873], ["O", 0.4542, 0.7966, 0.1173], ["O", 0.8545, 0.2461, 0.5001], ["O", 0.9206, 0.7674, 0.5778], ["O", 0.3198, 0.2042, 0.0339], ["O", 0.3034, 0.5993, 0.8744], ["Ti", 0.7961, 0.4615, 0.1411], ["O", 0.8537, 0.5555, 0.0075], ["Ti", 0.1758, 0.9397, 0.9309], ["Ti", 0.6087, 0.7393, 0.4634], ["Ti", 0.7313, 0.6582, 0.9759], ["O", 0.5343, 0.986, 0.7591], ["O", 0.7125, 0.3735, 0.0119], ["O", 0.2486, 0.1818, 0.2897], ["Ti", 0.9037, 0.0653, 0.842], ["O", 0.6603, 0.7322, 0.6115], ["O", 0.6142, 0.7485, 0.2817], ["O", 0.0972, 0.5951, 0.9138], ["O", 0.1094, 0.543, 0.5411], ["O", 0.31, 0.0107, 0.8728], ["O", 0.0888, 0.2361, 0.1199], ["O", 0.4611, 0.7188, 0.4829], ["O", 0.6984, 0.7895, 0.0501], ["O", 0.2448, 0.3863, 0.9461], ["Ga", 0.1538, 0.2381, 0.403], ["Ga", 0.5723, 0.4596, 0.9922], ["O", 0.4806, 0.9673, 0.4388], ["O", 0.0297, 0.6955, 0.7417], ["Ti", 0.3611, 0.2907, 0.8916], ["O", 0.3587, 0.8701, 0.6298], ["Ga", 0.2552, 0.2204, 0.6176], ["O", 0.5302, 0.9779, 0.0007], ["Ga", 0.9277, 0.7249, 0.238], ["Ga", 0.9975, 0.6125, 0.0328], ["Ti", 0.1735, 0.7125, 0.8257], ["Ga", 0.0876, 0.3746, 0.1856], ["O", 0.2955, 0.2679, 0.7587], ["O", 0.2712, 0.9667, 0.0873], ["O", 0.6551, 0.1637, 0.0902], ["O", 0.8784, 0.0961, 0.1866], ["Ga", 0.896, 0.7801, 0.7376], ["O", 0.4534, 0.43, 0.0931], ["O", 0.2308, 0.7994, 0.2401], ["Ti", 0.2215, 0.525, 0.9911], ["Ga", 0.2617, 0.4853, 0.5037], ["O", 0.9094, 0.3687, 0.2035]]}, "structure_after_r2scan": {"lattice_angstrom": [[11.762, 0.321, 0.021], [0.321, 11.855, -0.049], [0.021, -0.049, 11.446]], "sites_fractional": [["Ga", 0.6446, 0.6072, 0.2642], ["O", 0.6465, 0.5681, 0.1018], ["O", 0.2682, 0.3856, 0.2047], ["O", 0.2569, 0.9867, 0.3923], ["O", 0.671, 0.613, 0.4269], ["O", 0.8768, 0.9228, 0.8079], ["Ga", 0.9109, 0.3135, 0.3612], ["Ga", 0.0122, 0.5214, 0.4154], ["O", 0.9116, 0.8563, 0.3099], ["Ti", 0.5985, 0.0522, 0.8868], ["O", 0.9287, 0.0086, 0.4672], ["O", 0.9054, 0.1873, 0.97], ["Ti", 0.0031, 0.1214, 0.09], ["Ti", 0.5884, 0.1308, 0.216], ["O", 0.4745, 0.4074, 0.8563], ["O", 0.4844, 0.6499, 0.7318], ["O", 0.4355, 0.0941, 0.1808], ["Ti", 0.368, 0.5019, 0.2131], ["O", 0.1519, 0.8755, 0.7949], ["O", 0.7227, 0.8782, 0.4552], ["Ga", 0.0843, 0.7014, 0.5957], ["Ga", 0.404, 0.5235, 0.7684], ["O", 0.2149, 0.7892, 0.9753], ["O", 0.1432, 0.7798, 0.4782], ["Ga", 0.5699, 0.3826, 0.3342], ["Ga", 0.3797, 0.7077, 0.6207], ["O", 0.6162, 0.9783, 0.2499], ["O", 0.0898, 0.4984, 0.0963], ["O", 0.2942, 0.6071, 0.1192], ["O", 0.4852, 0.16, 0.901], ["O", 0.0086, 0.1818, 0.3689], ["O", 0.6482, 0.094, 0.5619], ["O", 0.7027, 0.4115, 0.2603], ["O", 0.2646, 0.3256, 0.4976], ["Ga", 0.9702, 0.1392, 0.547], ["Ti", 0.3433, 0.2394, 0.1993], ["O", 0.669, 0.1549, 0.353], ["O", 0.0753, 0.3835, 0.3504], ["O", 0.8137, 0.6035, 0.2301], ["Ga", 0.2187, 0.9582, 0.2463], ["Ga", 0.1797, 0.6969, 0.35], ["O", 0.3627, 0.5164, 0.6143], ["Ti", 0.6339, 0.0037, 0.4326], ["O", 0.1228, 0.1817, 0.5589], ["O", 0.6343, 0.3676, 0.4826], ["O", 0.0768, 0.0061, 0.2028], ["Ti", 0.3934, 0.0561, 0.0269], ["Ga", 0.7554, 0.2261, 0.9886], ["O", 0.7386, 0.1176, 0.8633], ["O", 0.876, 0.4572, 0.4417], ["Ga", 0.7321, 0.4908, 0.5055], ["Ga", 0.8793, 0.8627, 0.4675], ["Ga", 0.6983, 0.2214, 0.5009], ["Ti", 0.6487, 0.6438, 0.7284], ["O", 0.0333, 0.6379, 0.3156], ["Ga", 0.3049, 0.7638, 0.1038], ["O", 0.7127, 0.5231, 0.659], ["O", 0.2703, 0.5612, 0.3638], ["Ti", 0.5815, 0.8502, 0.1482], ["Ga", 0.3976, 0.9868, 0.7337], ["Ga", 0.9546, 0.0231, 0.3047], ["O", 0.9583, 0.7398, 0.0811], ["Ga", 0.3551, 0.9533, 0.5021], ["O", 0.4866, 0.272, 0.2731], ["O", 0.3565, 0.0816, 0.6075], ["O", 0.0476, 0.0285, 0.9489], ["O", 0.5003, 0.5222, 0.3006], ["O", 0.6211, 0.5838, 0.8923], ["O", 0.7726, 0.7083, 0.8203], ["O", 0.9448, 0.1217, 0.7062], ["O", 0.2335, 0.6893, 0.6802], ["O", 0.4533, 0.7889, 0.1072], ["O", 0.8491, 0.2472, 0.5027], ["O", 0.9148, 0.7623, 0.5802], ["O", 0.3255, 0.2062, 0.0352], ["O", 0.3052, 0.5983, 0.8755], ["Ti", 0.7919, 0.4615, 0.1434], ["O", 0.8502, 0.5453, 0.0016], ["Ti", 0.1836, 0.9419, 0.9258], ["Ti", 0.5893, 0.7597, 0.4629], ["Ti", 0.73, 0.6562, 0.9765], ["O", 0.549, 0.9749, 0.7681], ["O", 0.7094, 0.3742, 0.0129], ["O", 0.2468, 0.1826, 0.2939], ["Ti", 0.9067, 0.0655, 0.8394], ["O", 0.6397, 0.7484, 0.6143], ["O", 0.6022, 0.7601, 0.2822], ["O", 0.1025, 0.5967, 0.9114], ["O", 0.1032, 0.5453, 0.5426], ["O", 0.3182, 0.0094, 0.8739], ["O", 0.0921, 0.2346, 0.117], ["O", 0.4484, 0.7151, 0.4785], ["O", 0.6951, 0.7873, 0.0559], ["O", 0.2491, 0.3851, 0.9388], ["Ga", 0.1519, 0.2427, 0.4084], ["Ga", 0.571, 0.4647, 0.9909], ["O", 0.507, 0.9274, 0.455], ["O", 0.0278, 0.7069, 0.751], ["Ti", 0.3723, 0.2904, 0.8918], ["O", 0.3616, 0.8675, 0.6385], ["Ga", 0.266, 0.2139, 0.6157], ["O", 0.5371, 0.9734, 0.0137], ["Ga", 0.9177, 0.7209, 0.2309], ["Ga", 0.9909, 0.6023, 0.0228], ["Ti", 0.174, 0.7147, 0.8262], ["Ga", 0.0836, 0.373, 0.1831], ["O", 0.3108, 0.2621, 0.7572], ["O", 0.2781, 0.9693, 0.0891], ["O", 0.6531, 0.1612, 0.0832], ["O", 0.8813, 0.1033, 0.1865], ["Ga", 0.8872, 0.7833, 0.7431], ["O", 0.4491, 0.4372, 0.0871], ["O", 0.2266, 0.7976, 0.2395], ["Ti", 0.2248, 0.5217, 0.991], ["Ga", 0.2564, 0.4838, 0.5072], ["O", 0.9119, 0.369, 0.2026]]}, "run_times": ["r²SCAN and HSE06 on the channel in our DFT code, 2 runs (3 to 12 atoms): 24 to 45 s each on 16 vCPUs (AMD EPYC, Intel Xeon).", "melt, quench and vibrations of the glass with PET-MAD, 6 runs (116 atoms): 2,229 to 3,043 s each on 4 vCPUs (AMD EPYC).", "r²SCAN relaxation of the glass in our DFT code, 6 runs (116 atoms): 221 to 448 s each on 16 vCPUs (AMD EPYC).", "levels of the glass in our DFT code, once with HSE06 and twice with dielectric-dependent PBE0, 6 runs (116 atoms): 527 to 951 s each on 16 vCPUs (AMD EPYC, Intel Xeon).", "melt and quench of the film with PET-MAD, 16 runs (147 atoms): 1,095 to 5,265 s each on 4 vCPUs (AMD EPYC, Intel Xeon).", "relaxation of the sheet on the film with PET-MAD and D3, 16 runs (183 atoms): 230 to 842 s each on 4 vCPUs (AMD EPYC, Intel Xeon).", "r²SCAN+rVV10 relaxation of the stack in our DFT code, 16 runs (183 atoms): 98 to 645 s each on 16 vCPUs (AMD EPYC, Intel Xeon)."]}